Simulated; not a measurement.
{"title": "The residual resistivity of NiSi (MnP type) with vacancies on sites of Ni, 12.0 for each 100 of all its sites, which is 24% of its Ni sites", "composition, at.%": {"Ni": 43.2, "Si": 56.8}, "the perfect crystal": "NiSi (MnP type), Pnma (62)", "series": ["The residual resistivity of NiSi (MnP type) with vacancies on sites of Ni", "The residual resistivity of NiSi (MnP type) with defects, about 12 for each 100 of all the crystal's sites", "The residual resistivity of silicides with vacancies on sites of the other element, about 12 for each 100 of all the crystal's sites"], "method": "The Kubo–Greenwood formula, summed by our own script on the levels and velocities of plane-wave PAW DFT in VASP 6.6.1, in r²SCAN, PBEsol and LDA, all on structures that PBEsol relaxed at 400 eV on 2×2×2 k-points. Each method has one self-consistent run on each cell, on 8 other inequivalent k-points, at 400 eV, with a Gaussian smearing of 0.1 eV and the PBE PAW datasets Si and Ni. These cells have no spin, since PBEsol, begun with parallel moments, had kept none over 0.15 μB by the end of its relaxation, though its iterations can lose weak ones. A periodic cell conducts perfectly by itself, so each one's conductivity, as a mean over directions, was summed with an added scattering rate η of 0.1 to 0.5 eV (a Lorentzian's half width), and fitted to 1/(ρ + aη) + cη. The result is the cells' mean ρ, and the extrapolation is our own. The atoms are at rest, so it leaves out phonons, as well as grain boundaries, surfaces, spin–orbit coupling and localisation beyond the cell.", "structures found by": "Three supercells of different shapes each had 96 Ni and 96 Si sites. In each, 23 random Ni atoms were taken out. Each cell was shaken and relaxed on the learned potential PET-MAD, and PBEsol then relaxed its atoms and its cell. The disorder is frozen in, and wasn't annealed. We didn't calculate whether the crystal would hold so much, or would hold it in this form, so a real film may instead have other defects, clusters or a second phase.", "our tests": "We compared about 680 of our results with about 3 defects for each 100 sites, in PBEsol, with the dilute limit by another method and program, which they needn't match exactly. In hosts with ample carriers, about 530 defects with no spin gave a median of 0.99 times that limit, with four fifths between 0.78 and 1.22 times, and all between 0.3 and 2.5. Another 70 weak scatterers, whose limit is under 5 µΩ·cm, gave 0.8 to 2.3 times, and 34 that were run with spin 0.2 to 1.9. In semimetals and other hosts with few carriers, 46 gave 0.1 to 3.3 times. That leaves out the cases that we call unresolved and ten whose guests lay in another place, and no larger amount was compared. The functionals share these errors, so their spread is no bound on them.", "lab check": "This method narrowly passed its lab check on crystals. r²SCAN (or PBEsol, for three with moments) was off by a factor of 1.32 on average, where our limit for passing is 1.35, against the measured residual resistivities of 21 crystals with 2 to 26% of vacancies or solutes. It gave 0.6 to 1.3 times the measured value, but 3.5 times for one nitride whose perfect crystal is unstable. It put in the right order all ten pairs that differ only in amount, and whose measured values differ by over 20%. None had interstitials or exchanged atoms, and none was of NiAl, TiN, Ru, Mo, Rh or Ir.", "doubts": ["Some of these results are doubtful; see the notes after them."], "results": {"r²SCAN": {"the residual resistivity, in µΩ·cm": 98.7, "the same from each cell alone, µΩ·cm": [92.8, 109, 93.9], "the same from η of 0.2 to 0.6 eV, µΩ·cm": 106, "the same for the perfect crystal, which should give zero, µΩ·cm": 0.9, "states at the Fermi level, per eV and atom": 0.28, "the perfect crystal's states there": 0.26}, "PBEsol": {"the residual resistivity, in µΩ·cm": 94.3, "the same from each cell alone, µΩ·cm": [90.3, 102, 90.4], "the same from η of 0.2 to 0.6 eV, µΩ·cm": 101, "the same for the perfect crystal, which should give zero, µΩ·cm": 1.0, "states at the Fermi level, per eV and atom": 0.3, "the perfect crystal's states there": 0.27}, "LDA": {"the residual resistivity, in µΩ·cm": 93.6, "the same from each cell alone, µΩ·cm": [89.7, 101, 89.7], "the same from η of 0.2 to 0.6 eV, µΩ·cm": 99.7, "the same for the perfect crystal, which should give zero, µΩ·cm": 0.9, "states at the Fermi level, per eV and atom": 0.3, "the perfect crystal's states there": 0.27}}, "the methods' range, as % of their mean": 5, "the resistivity over the number of defects for each 100 of all the sites, µΩ·cm": {"r²SCAN": 8.2, "PBEsol": 7.9, "LDA": 7.8}, "each element's rough share of the states at the Fermi level within the atoms' spheres, in r²SCAN, %": {"Ni": 74, "Si": 26}, "the relaxed cells, in PBEsol": {"density, g/cm³": 5.43, "the perfect crystal's density, g/cm³": 6.09, "swelling over the perfect crystal with as many sites, % by volume (unsure by 0.5 points or more)": -6.1, "the largest principal strain of any cell against the perfect crystal, at equal volumes, % (unsure by up to 2 points)": 6.3, "rms move of the atoms from their sites, Å": 0.24, "shortest and typical distance from an atom of the first element to the nearest of the second, Å": {"Ni–Ni": [2.48, 2.59], "Ni–Si": [2.18, 2.26], "Si–Si": [2.39, 2.56]}}, "the first cell": {"vectors, Å": [[-0.004, 6.122, -11.214], [-10.362, -6.119, -5.608], [-10.356, 6.12, 5.601]], "atoms, Å": [["Si", -14.51, 0.81, -5.22], ["Si", -13.78, 2.08, -2.29], ["Si", -11.48, 2.23, -0.33], ["Si", -11.93, 0.76, -3.21], ["Si", -14.56, 0.67, 0.49], ["Si", -13.96, 8.48, -7.89], ["Si", -11.36, 8.46, -6.07], ["Si", -12.03, 7.14, -8.95], ["Si", -14.63, 3.98, -10.6], ["Si", -14.05, 5.36, -8.04], ["Si", -11.34, 5.28, -6.19], ["Si", -11.96, 3.71, -8.9], ["Si", -14.45, 3.76, -5.45], ["Si", -13.93, 5.38, -2.34], ["Si", -11.35, 5.32, -0.49], ["Si", -11.88, 3.85, -3.05], ["Si", -14.54, 3.74, 0.56], ["Si", -3.59, -0.81, -2.25], ["Si", -11.45, 11.45, -6.17], ["Si", -12.15, 3.75, 2.46], ["Si", -14.62, 6.94, -5.21], ["Si", -3.7, 2.26, -8.19], ["Si", -1.07, 2.27, -5.65], ["Si", -12.06, 6.86, -3.22], ["Si", -9.28, -2.43, -5.22], ["Si", -8.76, -0.78, -2.39], ["Si", -6.07, 5.47, -11.62], ["Si", -6.87, -2.31, -3.24], ["Si", -9.53, 0.45, -10.64], ["Si", -8.61, 2.21, -7.94], ["Si", -6.4, 2.27, -5.75], ["Si", -6.71, 0.75, -8.84], ["Si", -9.4, 0.79, -5.29], ["Si", -8.76, 2.52, -2.32], ["Si", -6.33, 2.39, -0.25], ["Si", -6.84, 1.04, -3.33], ["Si", -9.32, 0.95, 0.44], ["Si", -8.59, 8.44, -8.05], ["Si", -6.27, 8.51, -5.71], ["Si", -6.73, 6.97, -8.87], ["Si", -9.45, 3.81, -10.78], ["Si", -8.68, 5.39, -8.09], ["Si", -5.96, 5.38, -6.07], ["Si", -6.42, 3.77, -9.2], ["Si", -9.32, 3.8, -5.24], ["Si", -8.81, 5.39, -2.45], ["Si", -6.03, 5.4, -0.37], ["Si", -6.75, 3.6, -3.42], ["Si", -8.79, 3.92, 0.79], ["Si", -8.78, 5.46, 3.11], ["Si", -16.47, 5.38, -11.47], ["Si", -6.84, 3.92, 2.3], ["Si", -9.39, 6.92, -5.26], ["Si", -8.66, 8.42, -2.52], ["Si", -16.51, 2.31, -6.01], ["Si", -6.78, 7.06, -3.37], ["Si", -9.44, 6.9, 0.5], ["Si", -19.1, 2.39, -2.44], ["Si", -16.57, 2.32, -0.4], ["Si", -17.19, 0.62, -3.32], ["Si", -9.44, 9.94, -5.19], ["Si", -19.23, 5.29, -8.0], ["Si", -16.44, 5.36, -6.13], ["Si", -17.12, 3.66, -9.13], ["Si", -4.22, 0.97, -4.97], ["Si", -3.53, 2.29, -2.72], ["Si", -11.44, -3.81, -5.7], ["Si", -1.54, 0.98, -3.44], ["Si", -4.24, 0.75, 0.5], ["Si", -13.8, 2.42, -13.64], ["Si", -11.5, 2.32, -11.43], ["Si", -12.03, 0.93, -14.49], ["Si", -4.35, 3.88, -10.72], ["Si", -3.84, 5.35, -8.02], ["Si", -11.39, -0.82, -11.67], ["Si", -1.73, 3.84, -8.77], ["Si", -4.27, 3.54, -5.02], ["Si", -13.91, -0.8, -8.02], ["Si", -11.28, -0.6, -6.21], ["Si", -11.76, -2.38, -9.11], ["Si", -14.45, -2.39, -5.21], ["Si", -13.78, -0.61, -2.31], ["Si", -11.29, 5.43, -11.73], ["Si", -11.83, -2.59, -3.49], ["Si", -14.5, 1.04, -10.53], ["Si", -13.94, 2.4, -8.42], ["Si", -11.25, 2.19, -6.17], ["Si", -11.94, 0.7, -8.9], ["Si", -9.53, -5.23, -5.13], ["Si", -8.72, 2.21, -13.6], ["Si", -6.16, 2.09, -11.67], ["Si", -16.99, 6.65, -8.64], ["Si", -9.53, -2.29, -10.65], ["Si", -8.76, -0.99, -7.94], ["Si", -6.09, -0.89, -6.01], ["Si", -17.15, 3.75, -3.05], ["Ni", -15.54, 0.78, -1.73], ["Ni", -12.88, 2.38, -4.57], ["Ni", -10.37, 2.35, -3.9], ["Ni", -10.34, 2.5, 1.68], ["Ni", -12.93, 6.86, -6.72], ["Ni", -15.55, 3.76, -7.49], ["Ni", -12.89, 5.44, -10.11], ["Ni", -10.41, 5.45, -9.5], ["Ni", -15.38, 3.68, -1.69], ["Ni", -12.97, 5.24, -4.57], ["Ni", -10.43, 5.35, -3.97], ["Ni", -12.91, 3.77, -1.02], ["Ni", -5.24, 3.77, -12.91], ["Ni", -13.01, 5.38, 1.08], ["Ni", -10.47, 5.23, 1.67], ["Ni", -5.18, 0.85, -7.21], ["Ni", -13.03, 8.46, -4.6], ["Ni", -10.46, 8.39, -3.9], ["Ni", -12.99, 7.01, -1.02], ["Ni", -10.35, 3.66, -12.96], ["Ni", -7.82, -0.7, -4.54], ["Ni", -5.26, -0.69, -3.79], ["Ni", -7.73, 3.85, -12.24], ["Ni", -7.84, 2.19, -10.16], ["Ni", -7.68, 0.58, -6.7], ["Ni", -10.25, 0.91, -1.73], ["Ni", -7.73, 0.77, -1.1], ["Ni", -10.32, 7.0, -7.44], ["Ni", -5.19, 2.37, 1.76], ["Ni", -7.64, 6.84, -6.66], ["Ni", -10.23, 3.75, -7.43], ["Ni", -7.79, 5.42, -10.17], ["Ni", -7.67, 3.95, -6.72], ["Ni", -7.75, 5.38, -4.57], ["Ni", -5.23, 5.34, -3.88], ["Ni", -7.66, 4.07, -1.12], ["Ni", -10.31, 9.92, -7.39], ["Ni", -15.45, -0.78, -3.87], ["Ni", -7.75, 10.09, -6.67], ["Ni", -10.36, 6.97, -1.72], ["Ni", -7.73, 6.81, -1.06], ["Ni", -0.03, 0.93, -1.73], ["Ni", -18.19, 2.26, -4.54], ["Ni", -15.5, 2.34, -3.87], ["Ni", -18.13, 0.76, -1.04], ["Ni", -10.39, 9.74, -1.7], ["Ni", -18.28, 5.41, -10.1], ["Ni", -18.17, 3.84, -6.63], ["Ni", -5.18, 1.02, -1.79], ["Ni", -2.6, 0.87, -1.09], ["Ni", -5.11, 7.15, -7.22], ["Ni", -13.0, 0.74, -12.25], ["Ni", -5.22, 3.6, -7.27], ["Ni", -2.66, 5.39, -10.11], ["Ni", -10.51, -0.73, -15.09], ["Ni", -2.66, 3.71, -6.64], ["Ni", -5.12, 3.69, -1.77], ["Ni", -13.08, -0.84, -10.19], ["Ni", -12.88, -2.41, -6.79], ["Ni", -15.52, 3.82, -12.9], ["Ni", -12.9, -0.82, -4.59], ["Ni", -10.38, -0.83, -3.91], ["Ni", -12.95, 3.94, -12.19], ["Ni", -15.47, 0.89, -7.43], ["Ni", -10.33, 2.17, -9.45], ["Ni", -12.95, 0.85, -6.82], ["Ni", -10.42, 0.88, -12.91], ["Ni", -7.78, -4.01, -4.44], ["Ni", -15.63, 2.18, 1.79], ["Ni", -7.83, 0.59, -12.21], ["Ni", -10.4, -2.39, -7.29], ["Ni", -7.76, -0.87, -10.1], ["Ni", -15.53, 5.24, -3.93]]}, "notes_on_the_results": {"doubts": ["A cell changed its shape by 6%, which a film's surroundings might not allow."]}, "run_times": ["relaxations with the learned potential PET-MAD, and not DFT, 4 runs (169 to 192 atoms): 35 to 87 s each on 4 vCPUs (AMD EPYC).", "PBEsol test for moments, in VASP, 4 runs (169 to 192 atoms): 643 to 999 s each on 32 vCPUs (AMD EPYC, Intel Xeon).", "PBEsol relaxation, in VASP, 10 runs (169 to 192 atoms): 1,261 to 4,272 s each on 32 vCPUs (AMD EPYC, Intel Xeon).", "r²SCAN single point with optical matrix elements, in VASP, 6 runs (169 to 192 atoms): 1,381 to 2,359 s each on 32 vCPUs (AMD EPYC, Intel Xeon).", "PBEsol single point with optical matrix elements, in VASP, 6 runs (169 to 192 atoms): 977 to 1,924 s each on 32 vCPUs (AMD EPYC, Intel Xeon).", "LDA single point with optical matrix elements, in VASP, 6 runs (169 to 192 atoms): 884 to 1,533 s each on 32 vCPUs (AMD EPYC, Intel Xeon)."]}